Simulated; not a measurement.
{"formula": "TaV2", "space_group": "Fd-3m", "property": "relaxed structure and ground state", "method": {"name": "r²SCAN0", "program": "dft", "in_general": "The crystal is relaxed with density functional theory in a plane-wave PAW code, using r²SCAN0, a hybrid of r²SCAN with a quarter of exact exchange, with spin. DFT starts from a learned potential's guess (PET-MAD or PET-OMat) where that lies near the starting structure, and from the starting structure too where the guess goes far. A few collinear magnetic orders are tried wherever a moment survives, and the relaxation keeps the starting symmetry unless such an order lowers it. All this is at 0 K, for perfectly ordered crystals, without zero-point energy, spin–orbit coupling, a Hubbard U or long-range dispersion forces. Here r²SCAN relaxes each crystal first and searches its magnetic orders. r²SCAN0 then relaxes it again on a coarser k-mesh, and its energy is corrected to the usual mesh by the change that r²SCAN shows between the two. In HSE06, where we tested it, that leaves an error of about 2 meV per atom in an insulator, and up to 20 in a metal. Where both functionals give a crystal no moments and a gap of over 0.15 eV, and r²SCAN shows that the coarser mesh displaces its structure, that is corrected in the same way."}, "notes": ["r²SCAN0 began from r²SCAN's result, and ran on a coarser k-mesh. Its energy is corrected to the usual mesh by the change that r²SCAN shows between the two, which in a metal leaves it uncertain by 5 to 20 meV per atom."], "caution": "Some of these results are doubtful; see the notes after them.", "values": {"volume_Å3_per_atom": 15.33, "density_g_per_cm3": 10.21, "formation_energy_eV_per_atom": -0.206, "band_gap_eV": 0.0, "magnetic_order": "ferrimagnetic", "net_spin_moment_μB_per_formula_unit": 1.55, "largest_atomic_spin_moment_μB": 0.97}, "structure": {"origin_choice": 2, "cell": {"a": 7.166}, "sites": [["Ta", "8a", 0.125, 0.125, 0.125], ["V", "16d", 0.5, 0.5, 0.5]], "relaxed_in": "r²SCAN0", "starting_structure": "a measured one from the Crystallography Open Database", "before_relaxation": {"space_group": "Fd-3m", "origin_choice": 2, "cell": {"a": 7.16}, "sites": [["Ta", "8a", 0.125, 0.125, 0.125], ["V", "16d", 0.5, 0.5, 0.5]]}}, "measured": ["Measured at an unlisted temperature: a = 7.160 Å (Vestnik Moskovskogo Universiteta, Khimiya 11, 696, 1970; COD 1527465). The relaxed volume is 0.2% larger."], "notes_on_the_results": {"notes": ["Relaxed TaV₂: space group Fd-3m, 6 atoms in the primitive cell, 15.33 Å³ per atom, 10.21 g/cm³", "Neighbours: Ta has 12 V at 2.97 Å and 4 Ta at 3.10 Å. V has 6 V at 2.53 Å and 6 Ta at 2.97 Å [icosahedron].", "Formation energy: −0.206 eV per atom, from bcc Ta (space group Im-3m) and bcc V (space group Im-3m, ferromagnetic in the lowest state that our search found in r²SCAN0, unlike the real metal).", "Magnetism: ferrimagnetic, with a net moment of 1.55 μB per formula unit (μ₀M = 0.393 T). Spins are parallel out to 2.53 Å, and opposed in all of the Ta–V pairs at 2.97 Å and in none of the Ta–Ta pairs at 3.10 Å. The moments within atomic spheres, whose radii are about 0.4 of each atom's shortest bond and so grow with it, are Ta −0.54, V 0.97 μB. r²SCAN gives smaller moments or none. These came from a start with parallel high spins in r²SCAN0, which ended 65 meV per atom below its run from r²SCAN's state, before any atom moved. Opposed spins of that size weren't tried, so they may lie lower.", "The d or f electrons can settle in several states. Started with a U on them, they end 66 meV per atom lower than from the usual start, before r²SCAN0 moves any atom, and that state is given. The U itself isn't in the result. In a magnetic alloy or element, r²SCAN0 has several states of the d orbitals, and one of lower symmetry may lie below this one. In our tests in HSE06 one did in four of eight such metals, by 0.04 to 0.21 eV per atom.", "r²SCAN had relaxed the crystal to 14.91 Å³ per atom.", "Band gap (r²SCAN0): none, so it is a metal."], "on_the_method": {"caveats": ["The U itself isn't in the result. In a magnetic alloy or element, r²SCAN0 has several states of the d orbitals, and one of lower symmetry may lie below this one. In our tests in HSE06 one did in four of eight such metals, by 0.04 to 0.21 eV per atom."]}}, "run_times": {"this_calculation": ["r²SCAN single point, 16 runs: from 4 s (6 atoms, 5×5×5 k-mesh, spin-polarised) to 24 s (12 atoms, 256 k-points, spin-polarised, light settings) on 4 vCPUs, summing to 2.8 min.", "r²SCAN relaxation, 2 runs (6 atoms, 432 k-points, spin-polarised, 2 steps): 6 to 8 s each on 4 vCPUs (Intel Xeon).", "r²SCAN0 single point, 3 runs (6 atoms, 5×5×5 k-mesh): from 25 s to 68 s (spin-polarised) on 16 vCPUs (Intel Xeon), summing to 2.3 min.", "r²SCAN0 relaxation (6 atoms, 5×5×5 k-mesh, spin-polarised, 5 steps): 1.7 min on 16 vCPUs (AMD EPYC).", "Together these used 77 vCPU-minutes."]}}